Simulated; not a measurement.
{"formula": "Y2Cr2C3", "space_group": "C2/m", "property": "relaxed structure and formation energy", "method": {"name": "r²SCAN", "program": "dft", "known_error": "On magnetic metals in our tests, it missed measured formation enthalpies by 0.08 eV per atom and volumes by 2% on average. Its competing phases and elements may have used any of our builds. Put on one zero, their energies agreed within 0.13 meV per atom in nine of ten, but about one magnetic run in fifty ended in another state."}, "notes": ["A learned potential took the relaxation's first steps, and DFT finished it. No distortion of lower symmetry was looked for, except any that an order of spins or orbitals brings, so the crystal may be unstable against one.", "The hull is built from a list of measured and predicted phases of these elements, in the same method. Most of those were relaxed by a learned potential and then loosely by DFT, which in a few left the potential's cell as it was.", "In our tests the cohesive energies of 22 transition metals missed by 0.4 eV per atom on average, and a compound carries its elements' errors in proportion.", "The states at the Fermi level are averaged over about 0.1 eV.", "A label such as C1 counts that element's sites, in the structure's order.", "The formation energy is relative to hcp Y (ferromagnetic in r²SCAN, unlike the real metal; the moments lower that metal by about 40 meV per Y atom), antiferromagnetic bcc Cr and graphite.", "Our list of phases has no other structure of this formula, so none was compared.", "r²SCAN puts the magnetic metals Cr, Fe and Co too low in energy beside many of their compounds, so one that has been made can seem unstable, most of all where that element is among its competing phases. In our tests, the formation energies of CoSb, Co₂P, Zr₂Co, HfCo₂, FeGe, FeSi and Cr₃Si lay about 0.1 to 0.2 eV per atom above measured ones, but those of Pt's alloys with Cr or Fe (CrPt₃, FePt, FePt₃ and Fe₃Pt) lay about as far below.", "r²SCAN can give a metal moments that are too large, or that the real one lacks, and can choose the wrong order."], "structure": {"cell": {"a": 10.409, "b": 3.398, "c": 5.547, "beta": 105.75}, "sites": [["Y", "4i", 0.3943, 0, 0.6824], ["Cr", "4i", 0.1562, 0, 0.8906], ["C", "2a", 0, 0, 0], ["C", "4i", 0.2874, 0, 0.2276]], "relaxed_in": "r²SCAN", "before_relaxation": {"source": "a calculated one from the Materials Project", "space_group": "C2/m", "cell": {"a": 10.422, "b": 3.391, "c": 5.537, "beta": 105.51}, "sites": [["Y", "4i", 0.3947, 0, 0.6831], ["Cr", "4i", 0.1564, 0, 0.8883], ["C", "2a", 0, 0, 0], ["C", "4i", 0.287, 0, 0.2278]]}}, "values": {"formation_energy_eV_per_atom": -0.346, "energy_above_hull_meV_per_atom": 0, "cohesive_energy_eV_per_atom": 5.78, "band_gap_eV": 0.0, "states_at_fermi_level_per_eV_per_atom": 0.41, "unenhanced_sommerfeld_coefficient_mJ_per_K2_per_mol_of_atoms": 0.96, "density_g_per_cm3": 5.59, "volume_Å3_per_atom": 13.49, "magnetic_order": "antiferromagnetic", "kind_of_order_is_decided_in_this_method": true, "net_moment_μB_per_formula_unit": 0.0, "dimensions_of_bonding": 3, "is_polar": false, "nearest_neighbours_Å": {"Cr–C": 1.88, "Y–C": 2.47}, "neighbours": {"Y": "5 C (1 at 2.47, 2 at 2.48 and 2 at 2.69 Å), 7 Cr at 3.00 to 3.52 Å and 6 Y at 3.37 to 3.61 Å [1 more C at 3.21 Å]", "Cr": "4 C (1 at 1.88, 2 at 1.97 and 1 at 1.99 Å), 2 Cr at 2.62 Å and 5 Y (1 at 3.00, 2 at 3.07 and 2 at 3.15 Å)", "C1": "2 Cr at 1.88 Å (180° apart) and 4 Y at 2.48 Å", "C2": "3 Cr (2 at 1.97 and 1 at 1.99 Å) and 3 Y (1 at 2.47 and 2 at 2.69 Å)"}, "lowest_mixture_of_other_formulas": [{"formula": "Y4C7", "space_group": "P2_1/c", "share_of_atoms": 0.393, "formation_energy_eV_per_atom": -0.451, "structure_is_from": "the Materials Project"}, {"formula": "Y12Cr5C15", "space_group": "P-62m", "share_of_atoms": 0.381, "formation_energy_eV_per_atom": -0.419, "structure_is_by_analogy": true}, {"formula": "Cr", "share_of_atoms": 0.226}], "energy_above_that_mixture_meV_per_atom": -9}, "notes_on_the_results": {"notes": ["Through its 5 C, Y shares edges with 5 Y and 3 Cr, and corners with 2 Y (Y–C–Y 180°) and 7 Cr. Through its 4 C, Cr shares edges with 3 Y and 2 Cr, and corners with 7 Y and 3 Cr (Cr–C–Cr 119 to 180°).", "The relaxed crystal is itself among the listed phases, one from the Materials Project, and the Materials Project or the COD lists a sample in its space group."]}, "run_times": {"relaxation_and_ground_state": ["r²SCAN single point, 2 runs (7 atoms): 9 s (525 k-points, light settings) and 10 s (108 k-points, spin-polarised) on 4 vCPUs (AMD EPYC).", "r²SCAN single point, 20 runs (spin-polarised): from 7 s (7 atoms, 525 k-points, light settings) to 21 s (14 atoms, 525 k-points) on 16 vCPUs (AMD EPYC), summing to 3.9 min.", "r²SCAN relaxation, 6 runs (spin-polarised): from 16 s (14 atoms, 225 k-points, 5 steps) to 21 s (7 atoms, 392 k-points, 8 steps) on 16 vCPUs (AMD EPYC), summing to 1.8 min.", "r²SCAN single point, 9 runs (spin-polarised, light settings): from 20 s (14 atoms, 216 k-points) to 1.7 min (14 atoms, 288 k-points) on 16 vCPUs, summing to 7.1 min.", "r²SCAN single point with band energies (14 atoms, 512 k-points, bands at 335 k-points, spin-polarised): 46 s on 16 vCPUs (AMD EPYC).", "Together these used 3.7 vCPU-hours."]}}